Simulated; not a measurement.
{"formula": "Sc6HfS8", "space_group": "Fm-3m", "property": "optical response and colour of a metal", "method": {"name": "r²SCAN", "program": "dft", "known_error": "In our tests on 21 metals, its reflectance near 633 nm missed the measured one by 4 percentage points in the median, but by 19 to 28 in copper, TiN and AuAl₂, and in an earlier test by 38 in VN."}, "notes": ["The spectrum is that of independent particles, without local fields or spin–orbit coupling. The free electrons' damping isn't calculated, but taken as 0.1 eV. The transitions between bands are smeared by 0.1 eV, and their lifetimes, which would smooth peaks and dips, are left out.", "A reflectance is a flat surface's at normal incidence, and the colour is that of its mirror reflection in daylight. They and ε are means over polarisations. The film is free-standing and has that mean ε, and the sunlight is AM1.5G. The sphere is far smaller than the wavelength, and a value for a range is a mean over photon energy. The dip is the lowest clear local minimum from 390 to 750 nm, and its place is only rough.", "The lowest plasmon is taken as the first energy at which ε₁ rises through zero with an ε₂ under 2, or under 5 if that zero is sharp. The strongest peak of energy loss can lie far higher."], "values": {"unscreened_plasma_energy_of_free_electrons_eV": 4.57, "lowest_plasmon_eV": 2.44, "interband_onset_eV": null, "width_of_clear_window_above_plasmon_eV": 0.59, "reflectance_percent": {"450 nm": 5, "550 nm": 42, "633 nm": 64, "650 nm": 67}, "permittivity_at_633_nm": {"ε1": -3.6, "ε2": 2.3}, "dip_in_reflectance": {"wavelength_nm": 470, "reflectance_percent": 4}, "interband_ε2": {"0.5 eV": 39, "0.75 eV": 14, "1 eV": 5.0, "1.25 eV": 3.1, "1.5 eV": 3.6, "2 eV": 1.9, "3 eV": 0.92, "5 eV": 5.5}, "plasmonic_quality_−ε1/ε2_at_633_nm": 1.6, "colour_CIELAB": {"L*": 70, "a*": 13, "b*": 69, "C*": 70}, "sunlight_absorbed_by_an_opaque_piece_percent": 39, "daylight_through_a_10_nm_film_percent": 83, "absorption_of_a_small_sphere_in_water_um2_per_um3": {"400 to 700 nm": 36, "700 to 1350 nm": 11}, "mean_interband_ε2_from_800_to_2500_nm": 10}, "structure": {"cell": {"a": 10.366}, "sites": [["Sc", "24d", 0, 0.25, 0.25], ["Hf", "4a", 0, 0, 0], ["S", "8c", 0.25, 0.25, 0.25], ["S", "24e", 0.2504, 0, 0]], "relaxed_in": "r²SCAN", "starting_structure": "a calculated one from the Alexandria database"}, "ground_state": {"method": "r²SCAN", "program": "dft", "energy_above_hull_meV_per_atom": 35, "magnetic_order": "none"}, "notes_on_the_results": {"notes": ["With the transitions between bands, the lowest plasmon lies at 2.44 eV, where the mean ε₁ rises through zero and ε₂, with the free electrons' part, is 1.1.", "Up to 8 eV, the mean ε₂ of the transitions between bands has local peaks of 4.7 at 3.7 eV and 8.8 at 5.7 eV. It is already over 1 at 0.3 eV, the lowest energy that is looked at, so no onset is given. But it falls under 1 higher up. Counting only energies below 5 eV, it stays there longest from 2.43 eV, and that stretch ends at 3.03 eV. It stays under 1 from the plasmon up to 3.03 eV, which is a clear window of 0.59 eV.", "Between 0.5 and 5 eV, a small sphere of it in water absorbs with its most prominent peak at 2.01 eV, where its cross-section for each volume is 98 μm² per μm³ and ε is −3.1 + 2.1i. The sphere's plasmon needs ε₁ near −3.5 and a small ε₂."]}, "run_times": {"this_property": ["r²SCAN single point with independent-particle optics (15 atoms, 6×6×6 k-mesh, 189 bands, k·p interpolation between the k-points): 76 s on 4 vCPUs (AMD EPYC)."]}}